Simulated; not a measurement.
{"formula": "Nd3Cu4Ge4", "space_group": "Immm", "property": "Bader charges", "method": {"name": "r²SCAN, with Bader's analysis of the density", "program": "our DFT code", "known_error": "In our tests on ten compounds of lanthanides with 4f in the core, our DFT code's charge on the lanthanide was 0.03 to 0.08 e higher than VASP's, and no other element's differed by more."}, "notes": ["Sites are numbered by element in the order of the structure's list, and are given only where an element's atoms differ by 0.05 e or more.", "A Bader charge is not an oxidation state: in a salt it's usually smaller, and in an alloy it also counts how the atoms share the space.", "Our own script averages the atoms' charges, and gives any maximum of the density on a bond between two like atoms of a non-metal or metalloid to those atoms.", "Electrons between the atoms, as in an electride, count as an atom's unless the density has a maximum there.", "The remaining notes are on the crystal's structure and ground state.", "Nd is calculated as trivalent, with its 4f electrons held in the core, so their moment and levels are left out. Its PAW file is pslibrary's, regenerated with an added f projector that was set by agreement with VASP."], "structure": {"cell": {"a": 4.31, "b": 6.71, "c": 14.272}, "sites": [["Nd", "2a", 0, 0, 0], ["Nd", "4j", 0.5, 0, 0.3662], ["Cu", "8l", 0, 0.3158, 0.3348], ["Ge", "4h", 0, 0.1873, 0.5], ["Ge", "4i", 0, 0, 0.2159]], "relaxed_in": "r²SCAN", "starting_structure": "a calculated one from the Materials Project"}, "values": {"mean_charges_e": {"Nd": 1.5, "Cu": -0.21, "Ge": -0.91}, "charges_of_unlike_sites_e": {"Ge1": -1.03, "Ge2": -0.79}, "mean_basin_volumes_Å3": {"Nd": 19.4, "Cu": 15.0, "Ge": 22.0}}, "ground_state": {"method": "r²SCAN", "program": "our DFT code", "energy_above_hull_meV_per_atom": 15, "magnetic_order_without_4f_moments": "none"}, "run_times": {"this_property": ["Our DFT code, r²SCAN single point with Bader charges (11 atoms, 480 k-points): 17 s on 16 vCPUs (AMD EPYC)."]}}